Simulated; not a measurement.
{"formula": "Y2Ni9Al", "space_group": "Cmmm", "property": "electric field gradients and quadrupole couplings", "method": {"name": "r²SCAN", "program": "our DFT code", "known_error": "In our tests on 74 crystals, none a known magnet or with a U, 83 quadrupole couplings lay typically 10% from the measured ones, but small ones can be far off, and in four salts with nearly degenerate d orbitals Fe's Mössbauer splittings were mostly 1.6 to 3 times too large."}, "notes": ["The gradients are for atoms at rest. Vzz is the tensor's principal value of largest size. A coupling is the size of eQVzz/h, for the isotope's tabulated quadrupole moment Q (Stone, IAEA, INDC(NDS)-0833, 2021). A site's number counts its element's sites in the structure's order.", "The gradient at Ni1, Ni2, Ni3 and Ni4 is less sure than the known error says. In our repeats of gradients over 0.3 × 10²¹ V/m² that passed our other checks, our DFT code's and VASP's sizes differed by over a quarter at 17 of 48 sites of Ni and 12 of 44 of Ir, against 4% of all others.", "The gradients are those of the magnetic state, whose order, uneven filling of the orbitals or slight distortion can give a site a gradient or an asymmetry that the structure's symmetry forbids. Where it makes a site's atoms differ, the largest is given. An NQR line leaves out the hyperfine field of that order, which would split it."], "caution": "Some of these results are doubtful; see the notes after them.", "values": {"sites": {"Y": {"Vzz_1e21_V_per_m2": 7.37, "asymmetry": 0.08}, "Ni1": {"Vzz_1e21_V_per_m2": -1.56, "asymmetry": 0.09, "isotope": "61Ni", "quadrupole_coupling_size_MHz": 6.11, "highest_NQR_line_MHz": 3.06}, "Ni2": {"Vzz_1e21_V_per_m2": -2.14, "asymmetry": 0.81, "isotope": "61Ni", "quadrupole_coupling_size_MHz": 8.38, "highest_NQR_line_MHz": 4.62}, "Ni3": {"Vzz_1e21_V_per_m2": 1.67, "asymmetry": 0.88, "isotope": "61Ni", "quadrupole_coupling_size_MHz": 6.53, "highest_NQR_line_MHz": 3.66}, "Ni4": {"Vzz_1e21_V_per_m2": -0.65, "asymmetry": 0.12, "isotope": "61Ni", "quadrupole_coupling_size_MHz": 2.54, "highest_NQR_line_MHz": 1.27}, "Al": {"Vzz_1e21_V_per_m2": 3.07, "asymmetry": 0.69, "Vzz_axis": "along a", "isotope": "27Al", "quadrupole_coupling_size_MHz": 10.9, "highest_NQR_line_MHz": 3.03}}}, "structure": {"cell": {"a": 4.891, "b": 8.379, "c": 7.911}, "sites": [["Y", "4k", 0, 0, 0.2364], ["Ni", "2b", 0.5, 0, 0], ["Ni", "4e", 0.25, 0.25, 0], ["Ni", "4f", 0.25, 0.25, 0.5], ["Ni", "8n", 0, 0.3318, 0.249], ["Al", "2c", 0.5, 0, 0.5]], "relaxed_in": "r²SCAN", "starting_structure": "a guess, made by putting other elements into another crystal's structure, and relaxing or resizing it with learned potentials"}, "ground_state": {"method": "r²SCAN", "program": "our DFT code", "energy_above_hull_meV_per_atom": 3, "magnetic_order": "ferromagnetic"}, "notes_on_the_results": {"notes": ["By Löwdin's projections, Al's p orbital along the axis of Vzz holds 0.80 electrons, and the two across it 0.92 each on average. These counts move charge from anions to cations, so they compare only between sites with like neighbours, and to about 0.03 electron. In our tests an imbalance of under 0.2 electron followed the gradient poorly.", "At Y, Ni1, Ni2, Ni3 and Ni4, a coarser mesh of k-points may change the gradient by up to a quarter, or by 0.04 × 10²¹ V/m² where it is small.", "Where the asymmetry is near 1, Vzz's sign and axis say little.", "The remaining notes are on the crystal's structure and ground state.", "DFT often gives a metal weak moments that the real one lacks, so this one's may not be real."]}, "run_times": {"this_property": ["Our DFT code, r²SCAN single point with electric field gradients, 2 runs (12 atoms, spin-polarised): 59 s (600 k-points) and 82 s (1,200 k-points) on 16 vCPUs (AMD EPYC).", "Our DFT code, r²SCAN single point (12 atoms, 600 k-points, spin-polarised): 55 s on 16 vCPUs (AMD EPYC).", "Together these used 52 vCPU-minutes."]}}